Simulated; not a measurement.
{"formula": "Y2MnS4", "space_group": "Cmc2_1", "property": "surface energy and band edges", "of": {"face": "(1 3 0)", "termination": "S, with Y at 0.09 Å and S at 0.46 Å beneath it as cut"}, "method": {"name": "r²SCAN on a slab, with HSE06 for the band edges that are marked so", "program": "dft", "known_error": "Magnets with a gap are untested, and on ten faces of other crystals ionisation energies were on average 0.8 eV too low in r²SCAN and 0.4 eV off in HSE06, and up to 1.7 and 1.1 too low."}, "notes": ["The slab was started in the crystal's magnetic order, and no other was tried at the face.", "The moments are sizes, for each element's outermost atoms, however deep those lie. Each is within a sphere whose radius is about 0.4 of its atom's shortest bond, so a change in that bond at the face changes the value by that alone.", "The cut breaks 9.3 Y–S (2.70 to 2.93 Å) and 3.7 Mn–S (2.61 to 2.63 Å) bonds per nm², for the two new faces together.", "The slab's atoms weren't shaken in DFT, so any distortion that orders the orbitals at the face may have been missed. In our tests with a U on six faces whose ions have a choice of orbitals, shaking lowered two surface energies, by 12 and 23%.", "The slab is bare and stoichiometric. A learned potential (PET-OMat) chose its cut and starting positions, from which r²SCAN relaxed it, with its middle held. A reconstruction may have been missed.", "The remaining notes are on the crystal's structure and ground state.", "r²SCAN can choose the wrong magnetic order, or give one to a crystal that really has none."], "caution": "The crystal's structure or ground state is in some doubt; see the notes after the results.", "structure": {"cell": {"a": 3.788, "b": 12.413, "c": 12.843}, "sites": [["Y", "4a", 0, 0.1182, 0], ["Y", "4a", 0, 0.3612, 0.2033], ["Mn", "4a", 0, 0.3745, 0.8393], ["S", "4a", 0, 0.0125, 0.7906], ["S", "4a", 0, 0.2599, 0.3901], ["S", "4a", 0, 0.2909, 0.6505], ["S", "4a", 0, 0.462, 0.0171]], "relaxed_in": "r²SCAN", "starting_structure": "a calculated one from the Materials Project", "slab": {"atoms": 168, "thickness_A": 16.8, "surface_cell": {"a": 8.42, "b": 25.69, "gamma": 90.0}}}, "values": {"surface_energy_J_per_m2": 0.61, "ionisation_energy_eV": 4.85, "electron_affinity_eV": 3.59, "ionisation_energy_hse06_eV": 5.44, "electron_affinity_hse06_eV": 3.37, "gap_at_face_eV": 1.26, "tensile_surface_stress_averaged_over_directions_N_per_m": 1.2, "outer_atoms_move_out_from_slab_middle_A": {"S": 0.14}, "moment_within_spheres_of_topmost_atoms_μB": {"Mn": 4.31}, "their_moment_within_spheres_in_the_crystal_μB": {"Mn": 4.34}}, "ground_state": {"method": "r²SCAN", "program": "dft", "energy_above_hull_meV_per_atom": 37, "magnetic_order": "antiferromagnetic"}, "notes_on_the_results": {"notes": ["The remaining notes are on the crystal's structure and ground state.", "Another structure of this formula, one built by analogy with a form of Lu₂MnS₄, in space group Fd-3m, lies 16 meV per atom below the crystal.", "Without a U, the gap in r²SCAN of a compound with moments on an open d shell can be several times too narrow."]}, "run_times": {"this_property": ["The learned potential PET-OMat, first guess at the structure, which DFT may not use (28 atoms): 10 s on 4 vCPUs (Intel Xeon).", "The learned potential PET-OMat, screening and relaxations of candidate slabs, 6 runs: from 17 s (at most 96 atoms) to 3.6 min (at most 96 atoms, 10 faces) on 16 vCPUs (AMD EPYC), summing to 13 min.", "r²SCAN relaxation in a fixed cell, 7 runs (spin-polarised, cell with vacuum): from 49 s (56 atoms, 6 k-points, 6 steps) to 7.8 min (252 atoms, 1 k-point, 6 steps) on 16 vCPUs, summing to 29 min.", "r²SCAN single point, 16 runs (spin-polarised): from 13 s (28 atoms, 27 k-points) to 7.2 min (168 atoms, 4 k-points, cell with vacuum) on 16 vCPUs, summing to 26 min.", "r²SCAN single point (252 atoms, 4 k-points, spin-polarised, cell with vacuum): 9.8 min on 32 vCPUs (Intel Xeon).", "r²SCAN single point with band energies, 3 runs (spin-polarised): from 8 s (28 atoms, 15 k-points, bands at 1 k-point) to 8.9 min (168 atoms, 3 k-points, bands at 11 k-points, cell with vacuum) on 16 vCPUs, summing to 16 min.", "r²SCAN single point with band energies (252 atoms, 4 k-points, bands at 14 k-points, spin-polarised, cell with vacuum): 20 min on 32 vCPUs (AMD EPYC).", "HSE06 single point with band energies (28 atoms, 15 k-points, bands at 3 k-points, spin-polarised): 85 s on 32 vCPUs (Intel Xeon).", "HSE06 single point, 3 runs (spin-polarised, cell with vacuum): from 3.8 min (56 atoms, 2 k-points) to 9.0 min (168 atoms, 1 k-point) on 16 vCPUs, summing to 20 min.", "Together these used 44 vCPU-hours.", "These runs were for 5 cuts of its faces together."]}}